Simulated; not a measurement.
{"formula": "V3Cr2Au", "space_group": "P4/mmm", "property": "Bader charges", "method": {"name": "r²SCAN, with Bader's analysis of the density", "program": "our DFT code", "known_error": "In our tests on over 100 crystals, our DFT code's and VASP's mean charges of an element differed by 0.01 e in the median, and by about 0.3 e at most, in perchlorates, where our DFT code's match a calculation with all the electrons."}, "notes": ["Sites are numbered by element in the order of the structure's list, and are given only where an element's atoms differ by 0.05 e or more.", "A Bader charge is not an oxidation state: in a salt it's usually smaller, and in an alloy it also counts how the atoms share the space.", "Our own script averages the atoms' charges, and gives any maximum of the density on a bond between two like atoms of a non-metal or metalloid to those atoms.", "Electrons between the atoms, as in an electride, count as an atom's unless the density has a maximum there.", "The values leave out spin–orbit coupling.", "The remaining notes are on the crystal's structure and ground state.", "r²SCAN puts the magnetic metals Cr, Fe and Co too low in energy beside many of their compounds, so one that has been made can seem unstable, most of all where that element is among its competing phases.", "r²SCAN can give a metal moments that are too large, or that the real one lacks, and can choose the wrong order.", "r²SCAN's large moments on V made several metals' volumes over 5% too large in our tests."], "structure": {"cell": {"a": 3.039, "c": 9.038}, "sites": [["V", "1a", 0, 0, 0], ["V", "2g", 0, 0, 0.3088], ["Cr", "2h", 0.5, 0.5, 0.1612], ["Au", "1d", 0.5, 0.5, 0.5]], "relaxed_in": "r²SCAN", "starting_structure": "a calculated one from the Alexandria database"}, "values": {"mean_charges_e": {"V": 0.64, "Cr": -0.35, "Au": -1.21}, "charges_of_unlike_sites_e": {"V1": 0.54, "V2": 0.69}, "mean_basin_volumes_Å3": {"V": 11.5, "Cr": 14.0, "Au": 21.0}}, "ground_state": {"method": "r²SCAN", "program": "our DFT code", "energy_above_hull_meV_per_atom": 86, "magnetic_order": "ferrimagnetic"}, "run_times": {"this_property": ["Our DFT code, r²SCAN single point with Bader charges (6 atoms, 1,024 k-points, spin-polarised): 78 s on 4 vCPUs (Intel Xeon)."]}}